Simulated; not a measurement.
{"formula": "ScNbCo2Sb2", "space_group": "Pmn2_1", "property": "Bader charges", "method": {"name": "r²SCAN, with Bader's analysis of the density", "program": "our DFT code", "known_error": "In our tests on over 100 crystals, our DFT code's and VASP's mean charges of an element differed by 0.01 e in the median, and by about 0.3 e at most, in perchlorates, where our DFT code's match a calculation with all the electrons."}, "notes": ["Sites are numbered by element in the order of the structure's list, and are given only where an element's atoms differ by 0.05 e or more.", "A Bader charge is not an oxidation state: in a salt it's usually smaller, and in an alloy it also counts how the atoms share the space.", "Our own script averages the atoms' charges, and gives any maximum of the density on a bond between two like atoms of a non-metal or metalloid to those atoms.", "The values leave out spin–orbit coupling.", "The remaining notes are on the crystal's structure and ground state.", "r²SCAN puts the magnetic metals Cr, Fe and Co too low in energy beside many of their compounds, so one that has been made can seem unstable, most of all where that element is among its competing phases."], "caution": "The crystal's structure or ground state is in some doubt; see the notes after the results.", "values": {"mean_charges_e": {"Sc": 1.51, "Nb": 1.18, "Co": -0.83, "Sb": -0.51}, "charges_of_unlike_sites_e": {"Co1": -0.79, "Co2": -0.87, "Sb1": -0.59, "Sb2": -0.43}, "mean_basin_volumes_Å3": {"Sc": 11.0, "Nb": 15.1, "Co": 15.4, "Sb": 25.0}}, "structure": {"cell": {"a": 4.23, "b": 8.453, "c": 5.98}, "sites": [["Sc", "2a", 0, 0.1239, 0], ["Nb", "2a", 0, 0.6253, 0.0172], ["Co", "2a", 0, 0.3851, 0.2729], ["Co", "2a", 0, 0.86, 0.2432], ["Sb", "2a", 0, 0.123, 0.4998], ["Sb", "2a", 0, 0.6274, 0.5187]], "relaxed_in": "r²SCAN", "starting_structure": "a calculated one from the Open Quantum Materials Database"}, "ground_state": {"method": "r²SCAN", "program": "our DFT code", "energy_above_hull_meV_per_atom": 10, "magnetic_order": "none"}, "notes_on_the_results": {"notes": ["The remaining notes are on the crystal's structure and ground state.", "The crystal lies 10 meV per atom above another structure of this formula, one from our own calculations in space group I-42d.", "Without spin–orbit coupling, a narrow gap in r²SCAN of a compound of Sb, Te, Hg or Tl can be too wide as well as too narrow."]}, "run_times": {"this_property": ["Our DFT code, r²SCAN single point with Bader charges (12 atoms, 200 k-points): 70 s on 4 vCPUs (AMD EPYC)."]}}